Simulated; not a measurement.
{"formula": "CoNiRh4", "space_group": "C2/m", "property": "magnetic ground state among collinear orders", "method": {"name": "r²SCAN", "program": "dft", "known_error": "On metals of V to Ni other than oxides and halides in our tests, it told rightly whether a magnet has a net moment or is an antiferromagnet in 82 of 96, made strong magnets' net moments 14% too large on average, and gave moments to 13 of 22 that have no magnetic order. Its competing phases and elements may have used any of our builds. Put on one zero, their energies agreed within 0.13 meV per atom in nine of ten, but about one magnetic run in fifty ended in another state."}, "notes": ["The moments are spins alone, and a site's is that within a sphere whose radius is about 0.4 of its atom's shortest bond.", "A label such as Rh1 counts that element's sites, in the structure's order.", "r²SCAN puts the magnetic metals Cr, Fe and Co too low in energy beside many of their compounds, so one that has been made can seem unstable, most of all where that element is among its competing phases.", "Plain r²SCAN's moments in the antiferromagnetic metals that we tested were about right where the measured ones are large, but 1 to 2 μB too high where those are about 2 μB or less. Plain r²SCAN also gives moments, small or large, to many metals that have no magnetic order."], "caution": "Some of these results are doubtful; see the notes after them.", "values": {"magnetic_order": "antiferromagnetic", "kind_of_order_is_decided_in_this_method": true, "net_moment_μB_per_formula_unit": 0.0, "site_moments_μB": {"Co": [2.17, -2.17], "Ni": [0.78, -0.78], "Rh1": [0.65, -0.65, 0.33, -0.33], "Rh2": [0.7, -0.7, 0.38, -0.38]}, "list_of_orders": [{"order": "the ground state's order (spins opposed in none of the Co–Ni pairs at 2.67 Å, none of the Co–Co pairs at 3.65 Å, half of the Co–Ni pairs at 4.59 Å and half of the Co–Co pairs at 4.59 Å)", "energy_meV_per_magnetic_atom": -5.0}, {"order": "parallel spins", "energy_meV_per_magnetic_atom": 0}, {"order": "spins opposed in half of the Co–Ni pairs at 2.67 Å, none of the Co–Co pairs at 3.65 Å, half of the Co–Ni pairs at 4.59 Å and none of the Co–Co pairs at 4.59 Å (0.5 μB on Ni)", "energy_meV_per_magnetic_atom": 14.8}]}, "structure": {"cell": {"a": 8.382, "b": 3.66, "c": 5.343, "beta": 108.71}, "sites": [["Co", "2a", 0, 0, 0], ["Ni", "2c", 0, 0, 0.5], ["Rh", "4i", 0.337, 0, 0.169], ["Rh", "4i", 0.3377, 0, 0.669]], "relaxed_in": "r²SCAN", "starting_structure": "a calculated one from the Alexandria database"}, "ground_state": {"method": "r²SCAN", "program": "dft", "energy_above_hull_meV_per_atom": 58}, "notes_on_the_results": {"notes": ["By their coarse meshes of k-points, the list's energies can be several meV off.", "Spins are parallel out to 4.53 Å, and opposed in half of the Co–Ni pairs at 4.57 Å and in half of the Co–Co pairs at 4.57 Å. The spins form (100) layers 4.0 Å apart, two up and two down.", "This is the lowest state found from 12 collinear starts. The list's distances and energies, per Co or Ni atom, are from rougher runs with fewer k-points, on the structure relaxed from parallel spins. With the two compared states relaxed and with the full k-points, this state lies 7.9 meV per Co or Ni atom below parallel spins. The list leaves out further states, from +19.1 up.", "In its magnetic order, a distortion shifts atoms by up to 0.01 Å, which is averaged out in the structure that is given.", "The ground state leaves out spin–orbit coupling, which is strong on Rh, and can change or remove the moments, and with them the order and any gap."]}}